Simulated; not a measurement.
{"formula": "SrNi3Ge2", "space_group": "P6_3/mmc", "property": "surface energy and work function", "of": {"face": "(1 0 -1 1)", "termination": "half a plane of Ni, with Ge at 0.24 Å beneath it as cut"}, "method": {"name": "r²SCAN on a slab", "program": "dft", "known_error": "In our r²SCAN tests, work functions were 0.2 eV too low on average and up to 0.7 (37 faces of 16 crystals), and five elements' mean surface energies within 21% of measurement; compounds' are untested."}, "notes": ["Those differ slightly, which adds to the error of any difference between the runs, and can by itself fail a check.", "The slab has no spin, so any moment that Ni would take up at the face is left out.", "The surface stress is rough: in our test on one face of a metal, it went from 0.8 to 1.9 N/m with the mesh and the thickness.", "The cut leaves half of one plane on each side, and a face that ends in a whole plane can have very different values.", "The slab is bare and stoichiometric. A learned potential (PET-OMat) chose its cut and starting positions, from which r²SCAN relaxed it. A reconstruction may have been missed, and no other thickness was tried."], "structure": {"cell": {"a": 4.019, "c": 14.213}, "sites": [["Sr", "2b", 0, 0, 0.25], ["Ni", "2a", 0, 0, 0], ["Ni", "4f", "1/3", "2/3", 0.0716], ["Ge", "4f", "1/3", "2/3", 0.5945]], "relaxed_in": "r²SCAN", "starting_structure": "a calculated one from the Materials Project", "slab": {"atoms": 96, "thickness_A": 13.5, "surface_cell": {"a": 8.04, "b": 14.77, "gamma": 82.2}}}, "values": {"surface_energy_J_per_m2": 1.51, "work_function_eV": 3.97, "tensile_surface_stress_averaged_over_directions_N_per_m": 1.1, "outer_atoms_move_out_from_slab_middle_A": {"Ni": -0.4}}, "ground_state": {"method": "r²SCAN", "program": "dft", "energy_above_hull_meV_per_atom": 4, "magnetic_order": "none"}, "notes_on_the_results": {"notes": ["The cut breaks 18.7 Ni–Ge (2.34 to 2.68 Å), 10.2 Sr–Ge (3.20 Å), 8.5 Ni–Ni (2.53 Å), 6.8 Sr–Ni (3.44 Å) and 6.8 Sr–Sr (4.02 Å) bonds per nm², for the two new faces together.", "Another cut of this face gives 1.49 J/m², as the mean of its two sides."]}, "run_times": {"this_property": ["The learned potential PET-OMat, first guess at the structure, which DFT may not use (12 atoms): 8 s on 4 vCPUs (Intel Xeon).", "The learned potential PET-OMat, screening and relaxations of candidate slabs, 4 runs: from 17 s (at most 130 atoms) to 3.7 min (at most 112 atoms, 13 faces) on 16 vCPUs, summing to 6.4 min.", "r²SCAN relaxation in a fixed cell, 2 runs (cell with vacuum, 5 steps): 21 s (12 atoms, 81 k-points) and 10 min (24 atoms, 54 k-points) on 4 vCPUs (AMD EPYC).", "r²SCAN single point, 3 runs: from 33 s (12 atoms, 980 k-points) to 2.8 min (24 atoms, 560 k-points) on 4 vCPUs (Intel Xeon), summing to 4.0 min.", "r²SCAN single point (24 atoms, 112 k-points, cell with vacuum): 14 min on 4 vCPUs (Intel Xeon 6975P-C).", "r²SCAN relaxation in a fixed cell, 4 runs (cell with vacuum, 5 steps): from 55 s (36 atoms, 27 k-points) to 5.0 min (96 atoms, 15 k-points) on 16 vCPUs, summing to 8.9 min.", "r²SCAN single point, 7 runs: from 21 s (12 atoms, 1,064 k-points) to 6.1 min (96 atoms, 28 k-points, cell with vacuum) on 16 vCPUs, summing to 14 min.", "Together these used 9.8 vCPU-hours.", "These runs were for 6 cuts of its faces together."]}}